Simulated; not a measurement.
{"formula": "Zn3(AsO4)2·8H2O", "space_group": "C2/m", "property": "quasiparticle band gap", "method": {"name": "G₀W₀ from r²SCAN with the DFT code's correction for the incomplete basis and the self-energy's off-diagonal terms, without phonons or spin–orbit coupling, but for the values that name the coupling", "program": "The DFT code, with the basis correction and the off-diagonal terms from", "known_error": "In our tests on 8 compounds of Zn, G₀W₀ from r²SCAN with the basis correction and the self-energy's diagonal alone missed 4 measured band gaps by 0.3 eV on average (by 11% in the median) and by 0.6 at worst, and was too wide in 3 and too narrow in 1. It lay from 0.13 eV below to 1.20 eV above the 4 measured optical gaps, which excitons can lower, and differed from them by 18% in the median. Spin–orbit coupling was included in those tests. This record also has the off-diagonal terms, which usually narrow the gaps of Zn's oxides. With them and with spin–orbit coupling, in 3 compounds of Zn, G₀W₀ from r²SCAN missed 3 measured band gaps by 0.2 eV on average (by 9% in the median) and by 0.3 at worst, and was too wide in 2 and too narrow in 1."}, "notes": ["For the gap with spin–orbit coupling, each band edge is moved as the coupling moves it in r²SCAN.", "Excitons absorb light below this gap: by some tens of meV in a covalent semiconductor, by up to several tenths of an eV in an oxide, and by 1 to 4 eV where molecular ions or separate groups, such as NO₂⁻ or VO₄³⁻, hold them.", "Coordinates of k are in the reciprocal axes of the conventional cell."], "caution": "The crystal's structure or ground state is in some doubt; see the notes after the results.", "values": {"band_gap_eV": 6.76, "gap_type": "indirect", "valence_top_at": "zone-boundary point k = (1, 0, −0.5)", "conduction_bottom_at": "Γ", "least_direct_gap_eV": 6.92, "least_direct_gap_at": "Γ", "numerical_error_eV": 0.25, "quasiparticle_weight_at_valence_top": 0.8, "quasiparticle_weight_at_conduction_bottom": 0.85, "gap_between_the_same_states_in_r²SCAN_eV": 4.03, "gap_between_the_same_states_with_bare_exchange_eV": 14.9, "band_gap_with_spin_orbit_eV": 6.76, "least_direct_gap_with_spin_orbit_eV": 6.92}, "structure": {"cell": {"a": 10.18, "b": 13.063, "c": 4.724, "beta": 105.2}, "sites": [["Zn", "2a", 0, 0, 0], ["Zn", "4g", 0, 0.3816, 0], ["H", "8j", 0.0346, 0.2132, 0.2813], ["H", "8j", 0.1224, 0.083, 0.64], ["H", "8j", 0.1261, 0.2965, 0.4869], ["H", "8j", 0.1879, 0.1322, 0.9509], ["As", "4i", 0.315, 0, 0.3742], ["O", "4i", 0.1474, 0, 0.3804], ["O", "4i", 0.4063, 0, 0.7279], ["O", "8j", 0.0992, 0.1176, 0.8077], ["O", "8j", 0.1003, 0.2684, 0.2865], ["O", "8j", 0.159, 0.3895, 0.7901]], "relaxed_in": "r²SCAN+rVV10", "starting_structure": "a measured one from the Crystallography Open Database"}, "ground_state": {"method": "r²SCAN+rVV10", "program": "dft", "energy_above_hull_meV_per_atom": 0, "band_gap_eV": 3.98, "magnetic_order": "none"}, "notes_on_the_results": {"notes": ["G₀W₀ starts from r²SCAN without rVV10, whose gap on this structure is 4.03 eV.", "On 24 k-points, with the screening and the empty bands cut off at 100 eV, G₀W₀'s gap is an unconverged 6.44 eV between the two states that form the edges with the basis correction, but before the bands mix. Extrapolating the mesh, from 12 and 24 points, changes that by −0.02 eV. The DFT code's own correction for the incomplete basis, taken from two further runs on that finer mesh, one without it and one with it and with the program's own choice of bands and screening cutoff, changes it by +0.49 eV. The self-energy's off-diagonal terms, which let the bands mix, are from one more run on that mesh, and change the gap by −0.15 eV. The numerical error is about ±0.25 eV, mostly from the basis. The basis's share of that error isn't measured for this crystal, but is taken as 40% of the correction, and at least 0.25 eV. That of the mixing isn't estimated, and is left out.", "Where r²SCAN mixes Zn's filled 3d levels into the valence top, the off-diagonal terms can undo part of that and raise the top, though no second code has checked by how much.", "The weights Z, the gaps between the same states and any remark on the bands' order are for the states before they mix.", "The compact d levels of Zn converge very slowly with the basis in GW, so where they form a band edge, the gap rests on the DFT code's correction for that basis, and may be off by a few tenths of an eV. Its accuracy isn't established for Zn, where the error may be larger.", "Spin–orbit coupling changes r²SCAN's gap by under 0.02 eV.", "The quasiparticle equation is linearised, but for the off-diagonal terms' effect, which is the difference between its roots with and without them. The weights Z are from the runs without the basis correction.", "The DFT code gives the quasiparticle levels and their correction for the basis, and our own scripts extrapolate them in k-points and interpolate them onto a denser mesh of k-points.", "The remaining notes are on the crystal's structure and ground state.", "Learned potentials relaxed some other structures of this formula and put them higher, and DFT didn't calculate them, so one may still be lower."]}, "run_times": {"this_property": ["G₀W₀@r²SCAN quasiparticle energies with their ground state, 2 runs (37 atoms, 777 bands, 100 eV screening cutoff): 19 s (12 k-points) and 53 s (24 k-points) on 16 vCPUs (Intel Xeon).", "r²SCAN+rVV10 single point with band energies (37 atoms, 36 k-points, bands at 9 k-points): 6 s on 16 vCPUs (Intel Xeon).", "G₀W₀@r²SCAN quasiparticle energies without the basis correction, with their ground state (37 atoms, 24 k-points, 777 bands, 100 eV screening cutoff): 5.2 min on 4 vCPUs (Intel Xeon).", "G₀W₀@r²SCAN quasiparticle energies with the basis correction, with their ground state (37 atoms, 24 k-points, 488 bands, 100 eV screening cutoff): 5.4 min on 4 vCPUs (Intel Xeon).", "G₀W₀@r²SCAN quasiparticle energies with the basis correction and off-diagonal terms, with their ground state (37 atoms, 24 k-points, 488 bands, 100 eV screening cutoff): 2.6 min on 4 vCPUs (Intel Xeon).", "r²SCAN single point (37 atoms, 36 k-points): 15 s on 4 vCPUs (AMD EPYC).", "r²SCAN single point (37 atoms, 144 k-points): 11 s on 16 vCPUs (AMD EPYC).", "r²SCAN single point with band energies, 3 runs (37 atoms, 36 k-points): from 6 s (bands at 15 k-points) to 12 s (bands at 92 k-points) on 16 vCPUs (AMD EPYC), summing to 25 s.", "r²SCAN+SOC single point with band energies (37 atoms, 36 k-points, with a search for the band edges over many further k-points): 19 s on 16 vCPUs (Intel Xeon).", "Together these used 89 vCPU-minutes."]}}